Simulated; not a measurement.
{"formula": "LiCl·H2O", "space_group": "Cmcm", "property": "point defect", "of": {"defect": "interstitial Cl"}, "method": {"name": "DD-RSH-CAM supercell at one k-point, with the atoms held where r²SCAN left them after a search in PBEsol, and corrected for its size", "program": "VASP 6.6.1, with our DFT code for the band gap and the permittivities, and pydefect 0.10.1 for the correction"}, "notes": ["Charges from +1 to −1 were calculated, in a supercell of 80 atoms whose images lie 10.7 Å apart. There, at one mean-value k-point, away from Γ, VASP relaxed twelve defect structures with PBEsol, and then, with r²SCAN, the best at each charge that the defect held. A relaxation stops, often at its first step in the second functional, once it is predicted to gain under 4 meV more in the first or 8 meV in the second, and that gain is counted. One that runs out of steps may have up to 50 meV left. The size correction (after Kumagai and Oba) uses a static permittivity of 8.6 to 9.5 by axis.", "Each charge's spin was chosen at a k-point that splits degenerate levels, and in PBEsol unless another came close there, so a higher one may be the true one. Only its likeliest places were calculated, so a lower one may have been missed. Only the nearest neighbours are listed, so longer bonds may be left out.", "In our tests on nine oxides of Zn, Cd or main-group metals, DD-RSH-CAM's gap was always wider than the measured one, by 0.7 eV on average. So this gap may be too wide, and levels may lie nearer one edge or both than is given.", "The remaining notes are on the crystal's structure and ground state.", "The gap in r²SCAN is typically 20 to 30% too narrow, by our tests."], "caution": "Some of these results are doubtful; see the notes after them.", "structure": {"cell": {"a": 7.592, "b": 7.681, "c": 7.591}, "sites": [["Li", "4a", 0, 0, 0], ["Li", "4c", 0, 0.3197, 0.25], ["O", "8f", 0, 0.2652, 0.507], ["H", "16h", 0.1004, 0.3147, 0.5705], ["Cl", "8g", 0.2389, 0.0248, 0.25]], "relaxed_in": "r²SCAN", "starting_structure": "a measured one from the Crystallography Open Database"}, "values": {"host_band_gap_eV": 9.24, "stable_charges": [1, 0, -1], "transition_levels": [{"charges": "+1/0", "above_valence_band_eV": 3.46, "below_conduction_band_eV": 5.78}, {"charges": "0/-1", "above_valence_band_eV": 4.06, "below_conduction_band_eV": 5.18}]}, "ground_state": {"method": "r²SCAN", "program": "our DFT code", "energy_above_hull_meV_per_atom": 0, "magnetic_order": "none"}, "notes_on_the_results": {"notes": ["VASP then ran DD-RSH-CAM on three of the defect's structures and on the perfect cell, with the atoms held. Those are the states that were stable in r²SCAN or might become so, and the hybrid hasn't tested any other charge. The valence-band top is the perfect cell's highest level, moved by r²SCAN's step from its k-point to the true top, and the gap of 9.2 eV is DD-RSH-CAM's by our DFT code. DD-RSH-CAM's share of exact exchange falls from 100% at short range to 39% at long range, which is the inverse of the crystal's electronic permittivity, and is half way between at 0.4 Å.", "As the Fermi level rises through the gap, the defect's charge goes from +1 to 0, then −1. (+1/0) lies 3.46 eV above the valence-band top and 5.78 eV below the conduction-band bottom. (0/−1) lies 4.06 eV above the valence-band top and 5.18 eV below the conduction-band bottom.", "Counting from the valence-band top, the study from r²SCAN's energies, in HSE06's gap of 6.9 eV, has (+1/0) at 2.15 eV; (0/−1) at 3.03 eV. That puts (+1/0) 4.79 eV and (0/−1) 3.92 eV below HSE06's conduction-band bottom.", "At a charge of −1, it has 3 Li at 2.30 to 2.35 Å, 4 H at 2.47 to 2.61 Å and 2 O at 2.78 Å, and one Li atom has moved 1.0 Å towards it. At a charge of 0, with one unpaired electron and 86% of the atoms' spin on two Cl, it has 2 H at 1.97 Å and 1 Li at 2.38 Å, and 2 Cl atoms have moved 0.6 to 0.8 Å away from it. At a charge of +1, it has 2 H at 2.05 Å, 2 Cl at 2.18 to 2.43 Å and 1 Li at 2.50 Å, and one Cl atom has moved 0.7 Å away from it.", "At a charge of +1, DD-RSH-CAM leaves a force of 1.7 eV/Å, net of any in the perfect cell, on an atom, so that state might gain up to some tenths of an eV by relaxing."], "on_the_method": {"known_error": "This sort of defect wasn't checked systematically, but donors' levels deeper than 0.1 eV were 0.4 eV from measured ones on average, and anion vacancies' 0.2 eV."}}, "run_times": {"this_property": ["Our DFT code, r²SCAN DFPT permittivity and Born charges with their ground state (20 atoms, 36 k-points, further k-points of its own for the field's response): 9 s on 16 vCPUs (AMD EPYC).", "Our DFT code, RPA@r²SCAN dielectric matrix at one q-point with its ground state (20 atoms, 2 k-points, 923 empty bands, 150 eV screening cutoff): 11 s on 16 vCPUs (AMD EPYC).", "Our DFT code, DD-RSH-CAM single point (20 atoms, 32 k-points): 25 s on 16 vCPUs (AMD EPYC).", "Our DFT code, DD-RSH-CAM's screened stand-in single point with band energies (20 atoms, 32 k-points, bands at 1 k-point): 33 s on 16 vCPUs (AMD EPYC).", "Our DFT code, r²SCAN single point (20 atoms, 36 k-points): 7 s on 4 vCPUs (AMD EPYC).", "Our DFT code, HSE06 single point with band energies (20 atoms, 32 k-points, bands at 1 k-point): 22 s on 16 vCPUs (AMD EPYC).", "Our DFT code, r²SCAN single point with band energies (20 atoms, 108 k-points, bands at 4 k-points): 10 s on 4 vCPUs (AMD EPYC).", "Our DFT code, r²SCAN DFPT Γ-point phonons, permittivity and Born charges with their ground state (20 atoms, 36 k-points, further k-points of its own for the field's response): 22 s on 16 vCPUs (AMD EPYC).", "pydefect, finite-size charge corrections, 14 runs: 2 s each on 4 vCPUs, summing to 28 s.", "Its runs, timed or not, include those on the perfect crystal, and the semilocal search for the defect's structures."]}}